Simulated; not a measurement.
{"formula": "La2Pt4Ga3Si", "space_group": "P-4m2", "property": "orbital make-up of the electronic states", "method": {"name": "r²SCAN, with Löwdin's projections of the states", "program": "our DFT code", "known_error": "In our tests on 61 crystals, our DFT code and VASP agreed within 0.05 eV on a centre and 1 point on a share nine times in ten, but another choice of orbitals often changes a share by 10 to 60% of itself, and typically moves a centre by 0.1 eV, or by 0.3 for an early metal's d and 0.7 for a metal's p."}, "notes": ["Our DFT code projects the states on free atoms' orbitals, made orthogonal by Löwdin's method, and our own script averages over energy, so counts and shares are approximate.", "A shell's centre is the mean energy of the middle 80% of its filled states, over all its element's atoms, and its marks are the means around their 10% and 90% points. Its count includes its share of the bonds, so a formally empty shell has one too.", "Energies are from the Fermi level, and states are counted down to −12 eV, or −17 for La 5d, Ga 4s, Ga 4p and Si 3p. A shell may have gaps between its marks, so its centre is a mean and needn't be a level. Weight in a distant band can pull a mark far out, and the centre too.", "Densities of states are of both spins, and are converged to about 5%, except beside narrow peaks and in dips. Those at the Fermi level are averaged over about 0.1 eV, so beside a steep edge they take in its tail.", "The rest of the states lies in shells that aren't named, such as most elements' outer s, or in no orbital, as between the atoms. Most metals' empty p shells aren't projected on, so their neighbours' counts and shares take in part of that weight.", "The d shell of La is wide enough to take in part of the neighbours' states, so its weight in the filled states and at the Fermi level can be too high.", "The f shell of La is empty in the free atom, so its count is mixed in from other states, and its weight in the filled states and at the Fermi level depends much on the projection.", "These states are calculated without spin–orbit coupling, which would split Pt 5d."], "values": {"filled_shells": {"La 5d": {"electrons_per_atom": 2.1, "centre_eV": -2.82, "lower_mark_eV": -7.4, "upper_mark_eV": -0.3}, "La 4f": {"electrons_per_atom": 0.2, "centre_eV": -2.08, "lower_mark_eV": -5.2, "upper_mark_eV": -0.2}, "Pt 5d": {"electrons_per_atom": 8.9, "centre_eV": -3.73, "lower_mark_eV": -5.5, "upper_mark_eV": -2.1}, "Ga 4s": {"electrons_per_atom": 1.2, "centre_eV": -6.89, "lower_mark_eV": -8.9, "upper_mark_eV": -1.6}, "Ga 4p": {"electrons_per_atom": 2.1, "centre_eV": -3.35, "lower_mark_eV": -6.6, "upper_mark_eV": -0.5}, "Si 3p": {"electrons_per_atom": 2.7, "centre_eV": -3.56, "lower_mark_eV": -6.9, "upper_mark_eV": -0.6}}, "states_at_the_fermi_level_per_eV_per_atom": 0.53, "mean_states_per_eV_per_atom_in_ranges_from_the_fermi_level": {"−1.5 to 0 eV": 0.49, "−0.3 to 0 eV": 0.59, "0 to 0.3 eV": 0.51, "0 to 1.5 eV": 0.44}, "shares_at_the_fermi_level_percent": {"Ga 4p": 28, "Pt 5d": 27, "La 5d": 25, "Si 3p": 4, "Ga 4s": 3, "La 4f": 3, "the rest": 9}, "states_at_the_fermi_level_per_eV_per_atom_of_its_element": {"La 5d": 0.67, "La 4f": 0.073, "Pt 5d": 0.36, "Ga 4s": 0.055, "Ga 4p": 0.5, "Si 3p": 0.21}}, "structure": {"cell": {"a": 4.348, "c": 10.167}, "sites": [["La", "2g", 0, 0.5, 0.2566], ["Pt", "1a", 0, 0, 0], ["Pt", "1b", 0.5, 0.5, 0], ["Pt", "2g", 0, 0.5, 0.6214], ["Ga", "1c", 0.5, 0.5, 0.5], ["Ga", "2g", 0, 0.5, 0.87], ["Si", "1d", 0, 0, 0.5]], "relaxed_in": "r²SCAN", "starting_structure": "a calculated one from the Alexandria database"}, "ground_state": {"method": "r²SCAN", "program": "our DFT code", "energy_above_hull_meV_per_atom": 18, "magnetic_order": "none"}, "notes_on_the_results": {"notes": ["Within 1.5 eV of the Fermi level the density of states, per eV and atom and averaged over about 0.1 eV, is highest (0.61) at −0.20 eV. It stays above half of that from −1.43 to +1.03 eV. Within 1.5 eV of the Fermi level it is lowest (0.29) at the lower end of that range."]}, "run_times": {"this_property": ["Our DFT code, r²SCAN single point with density of states (10 atoms, 256 k-points, 1,575-point k-mesh for the density of states): 27 s on 16 vCPUs (AMD EPYC)."]}}